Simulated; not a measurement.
{"formula": "Mg8Pd2Sn", "space_group": "C2/m", "property": "optical response and colour of a metal", "method": {"name": "r²SCAN", "program": "dft", "known_error": "In our tests on 21 metals, its reflectance near 633 nm missed the measured one by 4 percentage points in the median, but by 19 to 28 in copper, TiN and AuAl₂, and in an earlier test by 38 in VN."}, "notes": ["The spectrum is that of independent particles, without local fields or spin–orbit coupling. The free electrons' damping isn't calculated, but taken as 0.1 eV. The transitions between bands are smeared by 0.1 eV, and their lifetimes, which would smooth peaks and dips, are left out.", "A reflectance is a flat surface's at normal incidence, and the colour is that of its mirror reflection in daylight. They and ε are means over polarisations. The film is free-standing and has that mean ε, and the sunlight is AM1.5G. The sphere is far smaller than the wavelength, and a value for a range is a mean over photon energy.", "The lowest plasmon is taken as the first energy at which ε₁ rises through zero with an ε₂ under 2, or under 5 if that zero is sharp. The strongest peak of energy loss can lie far higher. Over 8 eV ε₁ often grazes zero, so the plasmon can be many eV wide, and another zero could have counted. Its energy hasn't been tested against measurement."], "caution": "The crystal's structure or ground state is in some doubt; see the notes after the results.", "structure": {"cell": {"a": 8.213, "b": 11.978, "c": 4.889, "beta": 103.17}, "sites": [["Mg", "4g", 0, 0.2514, 0], ["Mg", "4i", 0.3791, 0, 0.1888], ["Mg", "8j", 0.1928, 0.1344, 0.5777], ["Pd", "4h", 0, 0.3218, 0.5], ["Sn", "2a", 0, 0, 0]], "relaxed_in": "r²SCAN", "starting_structure": "a calculated one from the Alexandria database"}, "values": {"unscreened_plasma_energy_of_free_electrons_eV": 4.67, "least_unscreened_plasma_energy_over_polarisations_eV": 4.24, "polarisation_of_plasmon_and_onset": "in the direction in which the crystal conducts best", "lowest_plasmon_eV": 10.53, "interband_onset_eV": null, "reflectance_percent": {"450 nm": 77, "550 nm": 77, "633 nm": 77, "650 nm": 77}, "permittivity_at_633_nm": {"ε1": -22, "ε2": 20}, "interband_ε2": {"0.5 eV": 104, "0.75 eV": 84, "1 eV": 58, "1.25 eV": 43, "1.5 eV": 35, "2 eV": 18, "3 eV": 5.6, "5 eV": 2.5}, "plasmonic_quality_−ε1/ε2_at_633_nm": 1.1, "colour_CIELAB": {"L*": 90, "a*": 0, "b*": 0, "C*": 0}, "sunlight_absorbed_by_an_opaque_piece_percent": 23, "daylight_through_a_10_nm_film_percent": 22, "width_of_hyperbolic_range_eV": 0.0, "absorption_of_a_small_sphere_in_water_um2_per_um3": {"400 to 700 nm": 12, "700 to 1350 nm": 2.8}, "mean_interband_ε2_from_800_to_2500_nm": 63}, "ground_state": {"method": "r²SCAN", "program": "dft", "energy_above_hull_meV_per_atom": 78, "magnetic_order": "none"}, "notes_on_the_results": {"notes": ["The free electrons' plasma energy is 4.67 eV (5.2 at 29° from c, 4.5 at 42° from a and 4.2 along b). The plasmon is given for light polarised in the direction in which the crystal conducts best. With the transitions between bands, the lowest plasmon lies at 10.53 eV, where that polarisation's ε₁ rises through zero and ε₂, with the free electrons' part, is 0.57.", "For light polarised in the direction in which the crystal conducts best, the ε₂ of the transitions between bands is already over 1 at 0.3 eV, the lowest energy that is looked at, so no onset is given. A clear window, in which it stays under 1 just above the plasmon, is looked for only where the plasmon lies under 5 eV.", "At 633 nm, depending on the polarisation, the reflectance runs from 75 to 80%, a contrast of 5 points.", "The absorption of a small sphere of it in water has no strong, clear peak between 0.5 and 5 eV, but rises to 213 μm² per μm³ by 5 eV. The sphere's plasmon needs ε₁ near −3.5 and a small ε₂.", "The remaining notes are on the crystal's structure and ground state.", "Another structure of this formula, one from Alexandria in space group Imm2, lies 18 meV per atom below the crystal."]}, "run_times": {"this_property": ["r²SCAN single point with independent-particle optics (11 atoms, 288 k-points, 144 bands, k·p interpolation between the k-points): 98 s on 16 vCPUs (Intel Xeon)."]}}